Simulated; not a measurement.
{"formula": "Ga2S3", "space_group": "Imm2", "property": "effective masses", "method": {"name": "r²SCAN without spin–orbit coupling or phonons, as the bare bands' conductivity masses, averaged over each edge's carriers at 300 K", "program": "The DFT code and BoltzTraP2 26.3.1", "known_error": "In our tests against HSE06 with spin–orbit coupling, r²SCAN's mean masses were 8% off for the electrons of 12 semiconductors and 13% off for the holes of nine, which were mostly too light."}, "notes": ["A carrier's mass is the harmonic mean over directions.", "The distance to the next band is the least at one k-point, among the states within 0.1 eV of the edge.", "Coordinates of k are in the reciprocal axes of the conventional cell.", "The remaining notes are on the crystal's structure and ground state.", "The gap in r²SCAN is typically 20 to 30% too narrow, by our tests."], "structure": {"cell": {"a": 3.677, "b": 11.135, "c": 5.365}, "sites": [["Ga", "4d", 0, 0.1593, 0], ["S", "2a", 0, 0, 0.2434], ["S", "4d", 0, 0.3338, 0.2358]], "relaxed_in": "r²SCAN", "starting_structure": "a calculated one from the Alexandria database"}, "values": {"electron_mass_mₑ": 0.28, "electron_masses_by_direction_mₑ": {"along a": 0.21, "along c": 0.29, "along b": 0.39}, "electron_density_of_states_mass_mₑ": 0.28, "effective_density_of_conduction_states_at_300_K_per_cm3": 3.6e+18, "conduction_bottom_at": "Γ", "distance_to_the_next_conduction_band_eV": 0.9, "hole_mass_mₑ": 1.1, "hole_masses_by_direction_mₑ": {"along a": 0.44, "along c": 3.7, "along b": 4.2}, "hole_density_of_states_mass_mₑ": 1.8, "effective_density_of_valence_states_at_300_K_per_cm3": 6.2e+19, "valence_top_at": "zone-boundary point k = (0, 1, 0)", "distance_to_the_next_valence_band_eV": 1.18}, "ground_state": {"method": "r²SCAN", "program": "dft", "energy_above_hull_meV_per_atom": 0, "magnetic_order": "none"}, "run_times": {"this_property": ["r²SCAN single point with band energies, 6 runs (5 atoms, 72 k-points): from 10 s (bands at 93 k-points) to 28 s (bands at 320 k-points) on 4 vCPUs, summing to 1.7 min.", "BoltzTraP2, band interpolation and Boltzmann transport (5 atoms, 2 bands, 593 irreducible k-points): 38 s on 4 vCPUs (AMD EPYC).", "Together these used 9.5 vCPU-minutes."]}}